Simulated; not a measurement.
{"formula": "CsCuCl3", "space_group": "C2/c", "property": "magnetic ordering temperature, exchange couplings and magnons", "method": {"name": "r²SCAN+U+rVV10 (U = 3 eV on Cu) fit to collinear orders' energies, with a classical Monte Carlo", "program": "The DFT code and UppASD 6.0.2", "known_error": "Our tests had too few crystals with such spins to give its error."}, "notes": ["The couplings are from the energies of collinear orders, with the relaxed crystal held. 12 runs were made, in cells of up to 40 atoms. The k-meshes have 12 to 24 points.", "The Curie–Weiss temperature is much rougher than an ordering temperature, and can have the wrong sign where couplings compete.", "With the same couplings, quantum spins S would have mean-field and Curie–Weiss temperatures (S + 1)/S times as large as these classical ones.", "With a U the couplings and magnons may still be too strong. Classical spins order too low, which can hide that in the temperature.", "The remaining notes are on the crystal's structure and ground state.", "In our tests on five chlorides and bromides, the gap in r²SCAN with a U was up to 1.5 eV too narrow.", "r²SCAN+U+rVV10 can choose the wrong magnetic order, or give one to a crystal that really has none.", "With a U, an order of the d orbitals can distort a crystal far more than it really does."], "caution": "Some of these results are doubtful; see the notes after them.", "values": {"neel_temperature_K": null}, "structure": {"cell": {"a": 7.172, "b": 12.145, "c": 6.054, "beta": 93.99}, "sites": [["Cs", "4e", 0, 0.3369, 0.25], ["Cu", "4a", 0, 0, 0], ["Cl", "4e", 0, 0.8517, 0.25], ["Cl", "8f", 0.2385, 0.0829, 0.214]], "relaxed_in": "r²SCAN+U+rVV10 (U = 3 eV on Cu)", "starting_structure": "a calculated one from the Materials Project"}, "ground_state": {"method": "r²SCAN+U+rVV10", "program": "dft", "energy_above_hull_meV_per_atom": 0, "magnetic_order": "antiferromagnetic"}, "notes_on_the_results": {"notes": ["The fit is too poor for any of the figures below to be given as a value. Such a misfit comes from couplings of more than two spins, from orbitals that are filled differently in different orders, or from longer couplings than could be fitted.", "They are fitted to E = −Σ J e·e over pairs of unit vectors, so a positive J favours parallel spins. There are 5 couplings, out to 7.2 Å, which take in those of longer bonds. Of the couplings, 3 are too small to tell from none, and taken as none. The fit misses the energies by 0.58 meV per spin, where those energies span 9.1 meV per spin. The spins are Cu 1.0 μB, by the orders' net moments.", "The chief couplings in meV, each with the first atom's number of such neighbours and how their spins lie: Cu–Cu +3.51 (2 at 3.03 Å, parallel), −1.38 (2 at 7.05 Å, opposed).", "All of one atom's couplings add up to: Cu +9.79 meV. In such a sum each counts as positive where it favours this order. In the model, parallel spins lie 2.8 meV per spin above this order, with the structure held.", "In the model this order is stable against every small turn, so no spiral, canting or other order lies lower.", "In a classical Monte Carlo (UppASD) it orders at 22 K, against 38 K in mean field. The Curie–Weiss temperature is +17 K for these classical spins.", "Magnons, by UppASD's linear spin-wave theory without anisotropy: their band is 34 meV wide, and long waves travel at 5.1 km/s in the fastest direction and 3.0 in the slowest.", "The remaining notes are on the crystal's structure and ground state.", "The crystal's relaxation began in space group P6_3mc with 10 atoms in the primitive cell, and didn't keep that symmetry."]}, "run_times": {"this_property": ["r²SCAN+U+rVV10 single point, 12 runs (spin-polarised): from 12 s (20 atoms, 24 k-points) to 28 s (40 atoms, 12 k-points) on 16 vCPUs (AMD EPYC), summing to 3.9 min.", "UppASD, classical Heisenberg Monte Carlo temperature scan with the model's ground state and spin waves (4 spins and 8 couplings per cell, supercells of some thousands of spins): 16 s on 16 vCPUs (AMD EPYC).", "Together these used 67 vCPU-minutes."]}}